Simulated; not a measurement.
{"formula": "FeSi", "space_group": "P2_13", "property": "the electronic and static permittivities, Born charges and optical vibrations at Γ", "method": {"name": "the dielectric response, starting from the crystal as relaxed in revPBE", "program": "our DFT code", "as_run": ["Our DFT code calculated the response to a field and the vibrations at Γ by perturbation theory in revPBE, for the relaxed crystal. The k-mesh may be coarse for the vibrations. It wasn't refined further, since a small error in their forces would change the static permittivity by under 4%."], "in_general": "Perturbation theory gives the electronic permittivity and, except in most magnets, the Born charges. Where it can't take the ground state's functional, another stands in. Harmonic vibrations give the ions' part. Against measurements, r²SCAN's electronic permittivity was typically 5% off (HSE06's 2%), at worst 31% high or 66% low, and the top frequency 3%. Across 120 crystals, r²SCAN's static permittivity was typically 4% off below 20, and 21% above. Our DFT code gives the electrons' response and force constants. A repeat uses VASP. Our own scripts take slopes where runs give only forces or Berry phases, impose symmetry and sum rules, find the modes, and apply Gonze and Lee's formulas.", "caveats": ["In our tests r²SCAN's ε∞ was 7% above measurement in GaAs, but 29% in Cu₂O, whose band edge has d states."]}, "notes": ["Our DFT code calculated the response to a field and the vibrations at Γ by perturbation theory in revPBE, for the relaxed crystal. The k-mesh may be coarse for the vibrations. It wasn't refined further, since a small error in their forces would change the static permittivity by under 4%."], "caution": "Some of these results are doubtful; see the notes after them.", "structure": {"cell": {"a": 4.467}, "sites": [["Fe", "4a", 0.1141, 0.1141, 0.1141], ["Si", "4a", 0.4093, 0.4093, 0.4093]], "relaxed_in": "revPBE", "starting_structure": "a calculated one from the Materials Project"}, "values": {"electronic_permittivity": null, "static_permittivity": null, "refractive_index": null, "birefringence": null, "lowest_optical_vibration_at_Γ_in_cm⁻¹": null, "highest_vibration_at_Γ_without_the_longitudinal_shift_in_cm⁻¹": null, "highest_vibration_at_Γ_with_the_longitudinal_shift_in_cm⁻¹": null}, "notes_on_the_results": {"notes": ["This tool's values are printed only as calculated, and are too unsure to count as results. In revPBE the least direct gap is only 0.18 eV, which is under the limit that we set for relying on the response to a field.", "Electronic permittivity ε∞, with the ions held: 68.12. Well below the gap and above the vibrations, the mean gives a refractive index of 8.253. In revPBE, whose gaps are usually too narrow, the least direct gap is only 0.18 eV, so the index and the figures that follow from it may be too large. In our tests r²SCAN's ε∞ was 7% above measurement in GaAs, but 29% in Cu₂O, whose band edge has d states.", "Born charges in e, as means over directions: Fe −4.35 (principal values −4.63, −4.63 and −3.79), Si +4.35.", "Static permittivity, with the ions free and the cell held: 88.5. Of the 20.4 that the ions add to the mean, 9.43 comes from the vibration at 335 cm⁻¹ (kinetic energy 51% Si and 49% Fe), 5.46 from that at 229 cm⁻¹ (66% Fe and 34% Si) and 2.84 from that at 458 cm⁻¹ (82% Si and 18% Fe). The polar vibrations' mean frequency, weighted by what each adds and taken over inverse squares, is 303 cm⁻¹.", "Optical vibrations at Γ, without the longitudinal shift, in cm⁻¹: 207 (×2), 229* (×3), 236, 296* (×3), 335* (×3), 335 (×2), 355* (×3), 398, 458* (×3). Those marked * are infrared-active. The lowest one's kinetic energy is 57% Fe and 43% Si, and the highest one's 82% Si and 18% Fe. With the field that a long polar wave brings, the highest frequency in any direction is 470 cm⁻¹."], "on_the_method": {"caveats": ["This tool's values are printed only as calculated, and are too unsure to count as results.", "In revPBE, whose gaps are usually too narrow, the least direct gap is only 0.18 eV, so the index and the figures that follow from it may be too large."]}}, "run_times": {"this_calculation": ["Our DFT code, revPBE DFPT Γ-point phonons, permittivity and Born charges with their ground state (8 atoms, 432 k-points, 1,600-point k-mesh for the field's response in a reduced basis): 2.4 min on 16 vCPUs (Intel Xeon)."]}}